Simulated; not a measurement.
{"formula": "Cu2AlSeS2", "space_group": "Cc", "property": "electric field gradients and quadrupole couplings", "method": {"name": "r²SCAN", "program": "dft", "known_error": "In our tests on 74 crystals, 83 quadrupole couplings of various elements lay typically 10% from the measured ones, and within 25% four times in five, though small ones can be far off."}, "notes": ["The gradients are for atoms at rest. Vzz is the tensor's principal value of largest size. A coupling is the size of eQVzz/h, for the isotope's tabulated quadrupole moment Q (Stone, IAEA, INDC(NDS)-0833, 2021). A site's number counts its element's sites in the structure's order."], "caution": "Some of these results are doubtful; see the notes after them.", "structure": {"cell": {"a": 6.569, "b": 11.38, "c": 6.476, "beta": 109.02}, "sites": [["Cu", "4a", 0, 0.0921, 0], ["Cu", "4a", 0.0065, 0.2576, 0.4827], ["Al", "4a", 0.4948, 0.0843, 0.4942], ["Se", "4a", 0.3783, 0.4149, 0.1141], ["S", "4a", 0.3742, 0.0815, 0.1193], ["S", "4a", 0.3726, 0.2463, 0.6143]], "relaxed_in": "r²SCAN", "starting_structure": "a calculated one from the Open Quantum Materials Database"}, "values": {"sites": {"Cu1": {"Vzz_1e21_V_per_m2": -2.7, "asymmetry": 0.89, "Vzz_axis": "at 45° to its shortest bond (to S)", "isotope": "63Cu", "quadrupole_coupling_size_MHz": 14.4, "highest_NQR_line_MHz": 8.09}, "Cu2": {"Vzz_1e21_V_per_m2": -1.13, "asymmetry": 0.9, "Vzz_axis": "at 66° to its shortest bond (to S)", "isotope": "63Cu", "quadrupole_coupling_size_MHz": 6.0, "highest_NQR_line_MHz": 3.38}, "Al": {"Vzz_1e21_V_per_m2": -0.82, "asymmetry": 0.49, "isotope": "27Al", "quadrupole_coupling_size_MHz": 2.9, "highest_NQR_line_MHz": 0.834}, "Se": {"Vzz_1e21_V_per_m2": -5.53, "asymmetry": 0.17}, "S1": {"Vzz_1e21_V_per_m2": -3.22, "asymmetry": 1.0, "isotope": "33S", "quadrupole_coupling_size_MHz": 5.4, "highest_NQR_line_MHz": 3.12}, "S2": {"Vzz_1e21_V_per_m2": 1.69, "asymmetry": 0.36, "isotope": "33S", "quadrupole_coupling_size_MHz": 2.83, "highest_NQR_line_MHz": 1.44}}}, "ground_state": {"method": "r²SCAN", "program": "dft", "energy_above_hull_meV_per_atom": 29, "magnetic_order": "none"}, "notes_on_the_results": {"notes": ["At Cu2, a coarser mesh of k-points changes the gradient by 9%.", "By Löwdin's projections, Cu1's d orbitals hold 9.69 electrons, and dxy + dx²−y² − (dxz + dyz)/2 − dz² is −0.06, with z along the axis of Vzz; Cu2's d orbitals hold 9.70 electrons, and dxy + dx²−y² − (dxz + dyz)/2 − dz² is −0.02, with z along the axis of Vzz. These counts move charge from anions to cations, so they compare only between sites with like neighbours, and to about 0.03 electron. A positive imbalance makes Vzz more positive, but uneven p orbitals, which aren't counted, often outweigh it.", "At Al, Se, S1 and S2, a coarser mesh of k-points may change the gradient by up to a quarter, or by 0.04 × 10²¹ V/m² where it is small.", "Where the asymmetry is near 1, Vzz's sign and axis say little."]}, "run_times": {"this_property": ["r²SCAN single point with electric field gradients, 2 runs (12 atoms): 39 s (432 k-points) and 48 s (840 k-points) on 16 vCPUs (AMD EPYC).", "r²SCAN single point (12 atoms, 432 k-points): 30 s on 16 vCPUs (AMD EPYC).", "Together these used 31 vCPU-minutes."]}}